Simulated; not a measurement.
{"series": "Ions by the loss of X from ReX5, in the gas", "what_changes": "the ligand X", "about": "These values are gathered from the members' own records, and the series may have further members that aren't given here. A pair of members is compared in the methods that have both. The methods disagree on it if two put it in opposite orders, each by more than any stated margin, and it's otherwise too close to tell if one is within that margin. Signs are counted likewise. A percentage is null where the mean size is within the margin. Agreement between methods doesn't show that they're right.", "quantities": [{"quantity": "the threshold at 0 K of dissociative attachment, with the electron on what is lost, in eV", "methods_and_checks": ["A threshold is the least energy that an electron has to bring for the parts at rest, with no barrier or resonance calculated, and a negative one means that the step gives out energy. Single points in PySCF, in a triple-zeta basis with diffuse functions (quadruple zeta for CCSD(T)), on ωB97X-D3(BJ) structures, with a shared spin–orbit shift and, unless the value is vertical, zero-point energy. A member may never have been made. Each ion has the lowest form that any start reached. Other isomers weren't searched for, and may lie lower. Thresholds of attachment aren't checked against measurements."], "members": [{"member": "e⁻ + ReF5 → ReF4 + F⁻ (X = F)", "ωB97M-V": 0.71, "PBE0-D3(BJ)": 0.76, "r²SCAN-D4": 0.97, "B2GP-PLYP-D3(BJ)": 0.71, "CCSD(T)": 0.63}, {"member": "e⁻ + ReCl5 → ReCl4 + Cl⁻ (X = Cl)", "ωB97M-V": -1.04, "PBE0-D3(BJ)": -0.81, "r²SCAN-D4": -0.68, "B2GP-PLYP-D3(BJ)": -0.71, "CCSD(T)": -0.91}, {"member": "e⁻ + ReBr5 → ReBr4 + Br⁻ (X = Br)", "ωB97M-V": -1.41, "PBE0-D3(BJ)": -1.15, "r²SCAN-D4": -1.05, "B2GP-PLYP-D3(BJ)": -0.93, "CCSD(T)": -1.26}, {"member": "e⁻ + ReI5 → ReI4 + I⁻ (X = I)", "ωB97M-V": -1.72, "PBE0-D3(BJ)": -1.42, "r²SCAN-D4": -1.46, "B2GP-PLYP-D3(BJ)": -1.05, "CCSD(T)": -1.6}], "agreement": {"margin": 0.05, "all methods": {"on_each_member's_sign": {"agree": 4, "disagree": 0}, "on_each_pair's_order": {"agree": 6, "disagree": 0}}, "PBE0-D3(BJ) against ωB97M-V": {"on_each_member's_sign": {"agree": 4, "disagree": 0}, "on_each_pair's_order": {"agree": 6, "disagree": 0}, "mean_difference": 0.21, "mean_absolute_difference_as_percent_of_the_mean_size": 17.2, "mean_absolute_difference_in_changes_between_members_as_percent_of_their_mean_size": 10.2}, "r²SCAN-D4 against ωB97M-V": {"on_each_member's_sign": {"agree": 4, "disagree": 0}, "on_each_pair's_order": {"agree": 6, "disagree": 0}, "mean_difference": 0.31, "mean_absolute_difference_as_percent_of_the_mean_size": 25.4, "mean_absolute_difference_in_changes_between_members_as_percent_of_their_mean_size": 5.2}, "B2GP-PLYP-D3(BJ) against ωB97M-V": {"on_each_member's_sign": {"agree": 4, "disagree": 0}, "on_each_pair's_order": {"agree": 6, "disagree": 0}, "mean_difference": 0.37, "mean_absolute_difference_as_percent_of_the_mean_size": 30.3, "mean_absolute_difference_in_changes_between_members_as_percent_of_their_mean_size": 28.2}, "CCSD(T) against ωB97M-V": {"on_each_member's_sign": {"agree": 4, "disagree": 0}, "on_each_pair's_order": {"agree": 6, "disagree": 0}, "mean_difference": 0.08, "mean_absolute_difference_as_percent_of_the_mean_size": 9.8, "mean_absolute_difference_in_changes_between_members_as_percent_of_their_mean_size": 9.1}}}, {"quantity": "the threshold at 0 K of dissociative ionisation, in eV", "methods_and_checks": ["A threshold is the least energy that an electron has to bring for the parts at rest, with no barrier or resonance calculated, and a negative one means that the step gives out energy. Single points in PySCF, in a triple-zeta basis with diffuse functions (quadruple zeta for CCSD(T)), on ωB97X-D3(BJ) structures, with a shared spin–orbit shift and, unless the value is vertical, zero-point energy. A member may never have been made. Each ion has the lowest form that any start reached. Other isomers weren't searched for, and may lie lower. The check that follows covers only the members that are marked as within it. On 16 measured thresholds of dissociative ionisation (of halomethanes, three hydrides and three carbonyls), ωB97M-V is off by a mean of 0.25 eV (2.1%), which passes the limit of 3% that was set beforehand, as do its trends."], "members": [{"member": "e⁻ + ReF5 → ReF4⁺ + F + 2 e⁻ (X = F)", "ωB97M-V": 13.86, "PBE0-D3(BJ)": 13.72, "r²SCAN-D4": 13.81, "B2GP-PLYP-D3(BJ)": 13.8, "CCSD(T)": 13.88}, {"member": "e⁻ + ReCl5 → ReCl4⁺ + Cl + 2 e⁻ (X = Cl)", "ωB97M-V": 10.92, "PBE0-D3(BJ)": 10.87, "r²SCAN-D4": 10.83, "B2GP-PLYP-D3(BJ)": 10.86, "CCSD(T)": 10.89}, {"member": "e⁻ + ReBr5 → ReBr4⁺ + Br + 2 e⁻ (X = Br)", "ωB97M-V": 9.85, "PBE0-D3(BJ)": 9.88, "r²SCAN-D4": 9.82, "B2GP-PLYP-D3(BJ)": 9.88, "CCSD(T)": 9.86}, {"member": "e⁻ + ReI5 → ReI4⁺ + I + 2 e⁻ (X = I)", "ωB97M-V": 8.83, "PBE0-D3(BJ)": 8.87, "r²SCAN-D4": 8.65, "B2GP-PLYP-D3(BJ)": 8.87, "CCSD(T)": 8.68}], "agreement": {"margin": 0.05, "all methods": {"on_each_member's_sign": {"agree": 4, "disagree": 0}, "on_each_pair's_order": {"agree": 6, "disagree": 0}}, "PBE0-D3(BJ) against ωB97M-V": {"on_each_member's_sign": {"agree": 4, "disagree": 0}, "on_each_pair's_order": {"agree": 6, "disagree": 0}, "mean_difference": -0.03, "mean_absolute_difference_as_percent_of_the_mean_size": 0.6, "mean_absolute_difference_in_changes_between_members_as_percent_of_their_mean_size": 3.8}, "r²SCAN-D4 against ωB97M-V": {"on_each_member's_sign": {"agree": 4, "disagree": 0}, "on_each_pair's_order": {"agree": 6, "disagree": 0}, "mean_difference": -0.0875, "mean_absolute_difference_as_percent_of_the_mean_size": 0.8, "mean_absolute_difference_in_changes_between_members_as_percent_of_their_mean_size": 3.0}, "B2GP-PLYP-D3(BJ) against ωB97M-V": {"on_each_member's_sign": {"agree": 4, "disagree": 0}, "on_each_pair's_order": {"agree": 6, "disagree": 0}, "mean_difference": -0.0125, "mean_absolute_difference_as_percent_of_the_mean_size": 0.4, "mean_absolute_difference_in_changes_between_members_as_percent_of_their_mean_size": 2.4}, "CCSD(T) against ωB97M-V": {"on_each_member's_sign": {"agree": 4, "disagree": 0}, "on_each_pair's_order": {"agree": 6, "disagree": 0}, "mean_difference": -0.0375, "mean_absolute_difference_as_percent_of_the_mean_size": 0.5, "mean_absolute_difference_in_changes_between_members_as_percent_of_their_mean_size": 3.4}}}, {"quantity": "the threshold at 0 K of dissociative attachment, with the electron on what remains, in eV", "methods_and_checks": ["A threshold is the least energy that an electron has to bring for the parts at rest, with no barrier or resonance calculated, and a negative one means that the step gives out energy. Single points in PySCF, in a triple-zeta basis with diffuse functions (quadruple zeta for CCSD(T)), on ωB97X-D3(BJ) structures, with a shared spin–orbit shift and, unless the value is vertical, zero-point energy. A member may never have been made. Each ion has the lowest form that any start reached. Other isomers weren't searched for, and may lie lower. Thresholds of attachment aren't checked against measurements."], "members": [{"member": "e⁻ + ReF5 → ReF4⁻ + F (X = F)", "note": "The methods disagree on the spin of ReF4⁻: the quintet is lower in PBE0-D3(BJ) and B2GP-PLYP-D3(BJ), by up to 0.10 eV. The relaxed ReF4⁻ is taken as the triplet in every method.", "ωB97M-V": 0.91, "PBE0-D3(BJ)": 1.09, "r²SCAN-D4": 1.4, "B2GP-PLYP-D3(BJ)": 0.98, "CCSD(T)": 0.84}, {"member": "e⁻ + ReCl5 → ReCl4⁻ + Cl (X = Cl)", "note": "CCSD(T) is unsure, since its triples move it by 0.70 eV for this value.", "ωB97M-V": -1.11, "PBE0-D3(BJ)": -0.75, "r²SCAN-D4": -0.37, "B2GP-PLYP-D3(BJ)": -0.64, "CCSD(T)": -1.06}, {"member": "e⁻ + ReBr5 → ReBr4⁻ + Br (X = Br)", "note": "CCSD(T) is unsure, since its triples move it by 0.73 eV for this value.", "ωB97M-V": -1.84, "PBE0-D3(BJ)": -1.3, "r²SCAN-D4": -0.95, "B2GP-PLYP-D3(BJ)": -1.01, "CCSD(T)": -1.61}, {"member": "e⁻ + ReI5 → ReI4⁻ + I (X = I)", "note": "ωB97M-V is 0.37 eV from CCSD(T) for this value, so the main value is unsure. CCSD(T) is unsure, since its triples move it by 0.75 eV for this value.", "ωB97M-V": -2.47, "PBE0-D3(BJ)": -1.79, "r²SCAN-D4": -1.59, "B2GP-PLYP-D3(BJ)": -1.25, "CCSD(T)": -2.09}], "agreement": {"margin": 0.05, "all methods": {"on_each_member's_sign": {"agree": 4, "disagree": 0}, "on_each_pair's_order": {"agree": 6, "disagree": 0}}, "PBE0-D3(BJ) against ωB97M-V": {"on_each_member's_sign": {"agree": 4, "disagree": 0}, "on_each_pair's_order": {"agree": 6, "disagree": 0}, "mean_difference": 0.44, "mean_absolute_difference_as_percent_of_the_mean_size": 27.8, "mean_absolute_difference_in_changes_between_members_as_percent_of_their_mean_size": 15.5}, "r²SCAN-D4 against ωB97M-V": {"on_each_member's_sign": {"agree": 4, "disagree": 0}, "on_each_pair's_order": {"agree": 6, "disagree": 0}, "mean_difference": 0.75, "mean_absolute_difference_as_percent_of_the_mean_size": 47.4, "mean_absolute_difference_in_changes_between_members_as_percent_of_their_mean_size": 12.3}, "B2GP-PLYP-D3(BJ) against ωB97M-V": {"on_each_member's_sign": {"agree": 4, "disagree": 0}, "on_each_pair's_order": {"agree": 6, "disagree": 0}, "mean_difference": 0.648, "mean_absolute_difference_as_percent_of_the_mean_size": 40.9, "mean_absolute_difference_in_changes_between_members_as_percent_of_their_mean_size": 35.1}, "CCSD(T) against ωB97M-V": {"on_each_member's_sign": {"agree": 4, "disagree": 0}, "on_each_pair's_order": {"agree": 6, "disagree": 0}, "mean_difference": 0.148, "mean_absolute_difference_as_percent_of_the_mean_size": 11.5, "mean_absolute_difference_in_changes_between_members_as_percent_of_their_mean_size": 14.1}}}]}